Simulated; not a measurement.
{"formula": "Na2SO3", "space_group": "P-3", "property": "relaxed structure and ground state", "method": {"name": "PBE", "program": "VASP 6.6.1", "in_general": "The crystal is relaxed with density functional theory in VASP, a plane-wave PAW code, using PBE, a GGA functional, with spin. DFT starts from a learned potential's guess (PET-MAD or PET-OMat) where that lies near the starting structure, and from the starting structure too where the guess goes far. A few collinear magnetic orders are tried wherever a moment survives, and the relaxation keeps the starting symmetry unless such an order lowers it. All this is at 0 K, for perfectly ordered crystals, without zero-point energy, spin–orbit coupling, a Hubbard U or long-range dispersion forces. VASP gives the energies, forces and stresses, and our own optimiser moves the atoms and the cell, with the stress corrected for the finite cutoff."}, "values": {"volume_Å3_per_atom": 13.81, "density_g_per_cm3": 2.53, "formation_energy_eV_per_atom": -1.662, "band_gap_eV": 4.87, "least_direct_gap_eV": 5.12, "magnetic_order": "none"}, "structure": {"cell": {"a": 5.535, "c": 6.248}, "sites": [["Na", "1a", 0, 0, 0], ["Na", "1b", 0, 0, 0.5], ["Na", "2d", "1/3", "2/3", 0.1642], ["S", "2d", "1/3", "2/3", 0.6675], ["O", "6g", 0.1192, 0.3829, 0.7672]], "relaxed_in": "PBE", "starting_structure": "a calculated one from the Materials Project", "before_relaxation": {"space_group": "P-3", "cell": {"a": 5.523, "c": 6.199}, "sites": [["Na", "1a", 0, 0, 0], ["Na", "1b", 0, 0, 0.5], ["Na", "2d", "1/3", "2/3", 0.1659], ["S", "2d", "1/3", "2/3", 0.6649], ["O", "6g", 0.1208, 0.3823, 0.7652]]}}, "notes_on_the_results": {"notes": ["Relaxed Na₂SO₃: space group P-3, 12 atoms in the primitive cell, 13.81 Å³ per atom, 2.53 g/cm³", "Neighbours: Na1 has 6 O at 2.38 Å [NaO₆ octahedron, angles 86 to 94°]. Na2 has 6 O at 2.51 Å [NaO₆ octahedron, angles 81 to 99°]. Na3 has 6 O (3 at 2.42 and 3 at 2.86 Å) and 2 S at 3.10 and 3.14 Å [3 more O at 3.20 Å]. S has 3 O at 1.55 Å and 2 Na at 3.10 and 3.14 Å. O has 1 S at 1.55 Å and 4 Na (3 at 2.38 to 2.51 and 1 at 2.86 Å). The shortest Na–Na distance is 3.12 Å.", "Formation energy: −1.662 eV per atom, from bcc Na (space group Im-3m), orthorhombic S₈ (space group Fddd) and O₂ molecules.", "Magnetism: no moments survive from a start with parallel spins.", "Band gap (PBE): 4.87 eV, indirect, from A to a point near k = (0.33, 0.33, 0.13). The least direct gap is 5.12 eV, at a point near k = (0.29, 0.31, 0.13). Here k is in the reciprocal axes of the conventional cell."]}, "run_times": {"this_calculation": ["VASP, PBE single point, 2 runs (12 atoms): 29 s (36 k-points, spin-polarised, light settings) and 30 s (150 k-points) on 16 vCPUs.", "The learned potential PET-OMat, finite-difference Hessian to precondition DFT's relaxation (12 atoms): 13 s on 4 vCPUs (AMD EPYC).", "VASP, PBE relaxation (12 atoms, 36 k-points, 4 steps): 46 s on 16 vCPUs (AMD EPYC).", "VASP, PBE single point with band energies, 4 runs (12 atoms, 4×4×4 k-mesh): from 23 s (bands at 15 k-points) to 73 s (bands at 144 k-points) on 16 vCPUs, summing to 2.6 min.", "Together these used 71 vCPU-minutes."]}}